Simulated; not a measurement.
{"material": "amorphous Sb₂₄Ga₈Te₆₈", "family": "chalcogenide glasses", "design": {"Ge": 0, "As": 0, "Sb": 24, "Si": 0, "Ga": 8, "chalcogens": {"Te": 100}}, "nominal_atomic_percent": {"Sb": 24, "Ga": 8, "Te": 68.0}, "method": "One small cell of this glass, which a learned potential quenched from the melt. r²SCAN-D3 in the DFT code relaxed the atoms without spin, in a cell whose volume the potential had set, and HSE06 was run on the result. A gap lies between a cell's highest filled and lowest empty levels at Γ. The gap without tail states leaves about four orbitals per hundred atoms out of each band. The formation energy is from the elements' crystals, with no correction. The quench is many orders of magnitude faster than any real melt's, and the glass has no hydrogen or pores, so a deposited film may be denser or lighter. This composition may crystallise or unmix when it is really melted. In tests r²SCAN-D3 lowered the potential's resting cells by 20 to 75 meV/atom, so the potential's structures are approximate. No glass with Sb and without Ge was compared with measurements. In such selenides this potential has given Sb four Se at 2.72 Å, where measured Ge–Ga–Sb–Se glasses have three at 2.58 Å, so this network may be its artefact.", "check_against_measurements": "None of these values has been checked against measurements.", "atoms_in_the_cell": {"Ga": 7, "Sb": 19, "Te": 55}, "shows_crystalline_order": false, "formation_energy_ev_per_atom": -0.065, "r2scan_gap_ev": 0.143, "r2scan_gap_without_tail_states_ev": 1.042, "hse06_gap_ev": 0.216, "hse06_gap_without_tail_states_ev": 1.354, "relaxation": {"converged": true, "steps": 18, "energy_change_ev": -2.548, "largest_force_left_ev_per_angstrom": 0.038}, "structure_from_the_learned_potential": {"cubic_cell_side_angstrom": 14.072, "positions_angstrom": {"Ga": [[11.81, 5.041, 0.307], [0.293, 7.812, 3.239], [13.561, 4.48, 7.758], [9.354, 3.616, 11.169], [5.624, 5.722, 12.767], [0.279, 1.674, 10.346], [0.975, 10.932, 6.477]], "Sb": [[1.676, 10.495, 10.847], [1.896, 5.074, 10.588], [10.741, 9.501, 4.709], [1.334, 1.608, 4.411], [6.822, 9.088, 5.416], [1.922, 10.795, 1.958], [8.287, 12.962, 4.012], [0.28, 1.971, 0.343], [12.408, 13.446, 8.313], [10.258, 5.43, 6.848], [12.319, 12.982, 2.601], [6.627, 1.228, 8.151], [5.826, 2.23, 3.72], [10.215, 9.662, 10.482], [9.849, 13.768, 11.475], [4.242, 6.741, 2.288], [4.304, 12.737, 5.229], [9.596, 2.352, 2.067], [6.077, 10.412, 10.431]], "Te": [[2.618, 1.537, 1.918], [11.115, 5.404, 2.884], [2.611, 13.049, 12.365], [11.794, 3.002, 6.513], [9.071, 8.673, 7.108], [12.949, 13.614, 11.162], [4.547, 6.521, 10.481], [5.999, 3.868, 9.146], [3.858, 9.685, 3.964], [3.914, 4.649, 0.354], [3.938, 9.123, 12.096], [10.856, 2.806, 13.282], [9.083, 12.0, 9.356], [5.631, 13.628, 2.667], [6.774, 3.431, 11.885], [4.171, 1.323, 6.37], [8.407, 1.881, 4.914], [6.978, 13.996, 12.559], [6.994, 3.039, 1.157], [2.096, 4.418, 7.855], [12.687, 6.863, 6.962], [0.877, 0.562, 8.02], [6.996, 6.277, 4.152], [12.967, 3.937, 10.317], [4.059, 11.475, 0.134], [10.523, 7.025, 13.285], [5.268, 13.861, 10.267], [0.924, 12.769, 4.497], [10.005, 5.728, 9.716], [6.838, 12.166, 6.454], [0.057, 12.847, 0.233], [13.696, 9.926, 12.811], [13.914, 5.225, 3.686], [0.338, 4.9, 0.098], [12.519, 9.47, 2.359], [1.861, 7.976, 1.034], [10.132, 10.8, 13.134], [2.958, 5.14, 4.386], [2.408, 2.385, 11.694], [4.628, 9.397, 8.073], [7.781, 8.149, 10.522], [12.817, 1.751, 2.918], [7.337, 11.245, 13.379], [9.625, 1.665, 9.402], [3.085, 11.711, 8.034], [12.986, 7.598, 11.382], [10.927, 12.313, 5.335], [0.973, 7.93, 9.423], [6.424, 7.887, 0.048], [8.671, 6.773, 1.413], [9.701, 13.652, 1.288], [1.642, 8.514, 5.506], [13.081, 10.71, 8.212], [8.387, 10.031, 3.121], [5.278, 5.187, 6.099]]}}, "structure_relaxed_by_dft": {"cubic_cell_side_angstrom": 14.072, "positions_angstrom": {"Ga": [[11.916, 4.96, 0.308], [0.299, 7.953, 3.378], [13.515, 4.246, 7.843], [9.41, 3.542, 11.284], [5.665, 5.621, 12.81], [0.293, 1.32, 10.205], [1.05, 11.174, 6.33]], "Sb": [[1.668, 9.993, 10.764], [1.442, 4.707, 10.988], [10.848, 10.243, 5.272], [1.425, 1.742, 3.921], [6.915, 9.155, 5.612], [1.597, 10.89, 1.975], [8.147, 13.179, 4.249], [0.301, 1.868, 13.992], [12.237, 13.325, 8.234], [10.085, 5.117, 7.133], [12.414, 13.011, 2.596], [6.8, 1.278, 8.041], [5.826, 2.506, 3.74], [9.928, 9.531, 10.532], [10.105, 13.676, 11.675], [4.248, 6.888, 2.156], [4.376, 12.982, 5.437], [9.641, 2.311, 2.146], [5.588, 10.474, 10.561]], "Te": [[2.61, 1.292, 1.444], [11.295, 5.32, 2.884], [2.718, 12.425, 12.21], [11.761, 2.846, 6.532], [9.32, 8.757, 7.288], [13.039, 13.239, 11.063], [4.343, 6.37, 10.631], [6.206, 3.974, 9.08], [4.229, 9.888, 3.881], [4.072, 4.597, 0.505], [3.85, 8.651, 12.213], [10.763, 2.745, 13.411], [9.377, 12.093, 9.439], [5.483, 13.911, 2.83], [6.793, 3.391, 11.784], [4.325, 1.573, 6.567], [8.359, 2.17, 4.951], [6.811, 13.992, 12.548], [7.153, 3.131, 1.191], [2.023, 4.33, 8.056], [12.486, 6.607, 7.131], [0.727, 0.585, 7.707], [7.143, 6.461, 4.463], [12.943, 3.529, 10.397], [3.906, 11.475, 0.411], [10.744, 6.963, 13.176], [5.436, 13.916, 10.129], [1.139, 12.895, 4.321], [9.919, 5.736, 9.977], [6.845, 12.319, 6.712], [13.934, 12.297, 0.231], [13.619, 9.166, 12.369], [13.978, 5.412, 3.917], [0.429, 4.727, 0.039], [12.409, 9.552, 2.802], [1.699, 7.972, 1.112], [9.892, 10.687, 13.172], [2.966, 5.292, 4.271], [2.381, 2.054, 11.703], [4.312, 9.741, 8.164], [7.384, 8.3, 10.156], [12.905, 1.874, 2.751], [7.181, 11.321, 13.42], [9.763, 1.571, 9.585], [2.727, 12.166, 8.103], [13.025, 7.417, 10.082], [10.797, 13.153, 5.508], [1.411, 7.744, 8.81], [6.78, 7.763, 13.917], [9.064, 7.078, 1.304], [9.785, 13.555, 1.455], [2.05, 8.877, 5.325], [12.937, 10.581, 7.621], [8.35, 10.265, 3.443], [5.089, 5.808, 6.157]]}}, "run_times": ["a learned potential's quench at 0.5 K/ps in LAMMPS, 4 melts to a run, 4 runs (400 atoms): 4,505 to 4,630 s each on 4 vCPUs (AMD EPYC).", "a learned potential's quench of 6 small cells in LAMMPS (81 atoms): 193 s on 4 vCPUs (AMD EPYC).", "r²SCAN-D3 relaxation, 6 runs (81 to 82 atoms): 208 to 660 s each on 16 vCPUs (AMD EPYC).", "r²SCAN-D3 single point, 6 runs (81 to 82 atoms): 9 to 23 s each on 16 vCPUs (AMD EPYC, Intel Xeon).", "HSE06 single point, 6 runs (81 to 82 atoms): 34 to 90 s each on 16 vCPUs (AMD EPYC, Intel Xeon)."]}